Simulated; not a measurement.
{"what": "The least recoil energy that knocks CH₃ off a surface, as in sputtering and in the ion step of plasma atomic layer etching", "surface": "α-cristobalite SiO₂(101) with 4.9 Si–CH₃ per nm²", "kick": "It's given to the group CH₃, led by its C, along the outward normal. All its atoms get the same velocity, whereas a real collision usually hits one. Of a recoil of the C alone, only 80% would be the motion of the group as a whole, so its threshold could be quite different.", "series": "Other records change the material, its ending, the modifier, its coverage, the kicked atoms or the angle.", "method": "Born–Oppenheimer molecular dynamics in plane-wave PAW DFT, with r²SCAN in VASP, a cutoff of 400 eV and no dipole correction. It has Γ alone, Gaussian smearing of 0.08 eV, whose free energy it follows, and the PAW files C, H, O and Si.", "search": "The kicked atoms are given one common velocity, and the rest start still, at 0 K. Velocity Verlet moves them on VASP's forces, with no thermostat and a time step that keeps each move under about 0.1 Å. As bonds stretch, the electrons are solved again from spin-polarised starts, and a lower state is taken. A trial near the threshold then goes back to about where that state became the lower. The energy that it still gains is added to the outward motion of the kicked atoms and their ligands. A trial ends once the leading atom has turned back, or has come clear, with whatever it carries, by 2.5 Å more than the covalent radii's sum and at least 4 Å, or by 0.8 Å less once it's over the whole slab and pulled by under 0.2 eV/Å. One that does neither in 1.6 ps or 700 steps, or that nears the slab's next image, counts as not leaving. One that is clear counts as leaving if it has energy to spare. That is its kinetic energy along the normal, less the binding that remains and the numerical drift of the total energy, of which a hot molecule, or one with atoms that weren't kicked, is charged only its rise's share. The binding comes from the slab and the fragment calculated apart, each neutral and as it stands. Kicks are tried until one that takes it off and one that doesn't lie within 6%. That assumes that a stronger kick never does less, which can fail where the atom runs into others or can take them with it. Where that seemed likely, a weaker kick was tried too.", "limits": "This is one site and one direction, and counts only the first flight. What leaves is taken to be neutral, and the electrons stay in their lowest state that was found. Their total spin is free to change, which a real flight may be too quick for, and would then cost more. There are no vibrations, which would spread the threshold, and no spin–orbit coupling, which would lower it for a heavy open-shell atom. It isn't the ion energy at which sputtering begins, since an ion passes on only part of its energy, and that has to be turned outwards.", "check_against_measurements": "Three thresholds in r²SCAN were checked against electron-beam damage. A threshold's largest part is the energy to free an atom, which was checked by 24 elements' cohesive energies, without zero-point or spin–orbit terms. In r²SCAN those are a mean of 0.36 eV (6%) off, and the differences between elements 0.51 eV (25%), of which 94% have the right sign. The three thresholds meet the marks that were set beforehand, and those differences miss theirs, of 20%. Neither check has a surface of this sort, so it's unchecked.", "slab": "C₈H₃₂O₅₆Si₃₂, over 163 Å². The slab was cut from the bulk crystal, with two sheets of tetrahedra. Its lowest layers are held at the bulk's places, and their cut bonds are capped with H. Its top was annealed with the learned potential PET-MAD-S 1.6, and r²SCAN+rVV10 then chose among several forms. Its lattice is r²SCAN+rVV10's, from our DFT code. Its free atoms were relaxed in r²SCAN in VASP, to a largest force of 0.03 eV/Å.", "threshold_in_r²SCAN": {"eV": 4.69, "between_eV": [4.566, 4.817], "found": "as the middle of those two kicks, to within 2.7%", "the_C_leaves_just_above_it_as": "CH₃", "ratio_to_the_frozen_removal_energy": 1.04}, "the_kicked_atoms": {"about": "In r²SCAN, before the kick. Bonds are judged by distance, up to 1.25 times the covalent radii's sum, but none is counted between a compound's cations, and only one for an H on a non-metal. Bader's charges scatter by about 0.1 e between like atoms.", "kicked_mass_Da": 15.0, "depth_of_the_C_under_the_highest_atom_Å": 0.7, "bonds_to_the_rest_Å": {"C–Si": [1.84]}, "bonds_within_the_group_Å": {"C–H": [1.09, 1.09, 1.09]}, "Bader_charges_e": {"the_kicked_C": -0.81, "the_whole_group": -0.68, "mean_of_the_atoms_that_hold_it": {"Si": 3.12}}, "the_slab's_gap_on_these_k_points_eV": 6.76}, "frozen_removal_energy": {"about": "The energy to take the kicked atoms far away with every atom frozen, theirs and the slab's, as single points on the r²SCAN structure. The slab and the free atoms are each neutral, and each the lowest that a few starting spins led to. The other methods start from r²SCAN's electronic states, and only rVV10 has long-range dispersion. Nothing relaxes, so it's more than a desorption energy.", "eV": {"r²SCAN": 4.49, "r²SCAN+rVV10": 4.6, "PBEsol": 4.81, "RPBE": 4.21, "HSE06": 4.59}, "the_methods": "agree that it costs energy", "spread_eV": 0.6, "spread_%_of_r²SCAN's": 13.3, "moments_in_r²SCAN_μB": {"free CH₃": 1, "the slab that is left": 1.0}}, "trials_in_r²SCAN": [{"kick_eV": 4.566, "outcome": "the C turned back", "after_fs": 106, "steps_calculated": 84, "highest_rise_of_the_group's_centre_Å": 2.02, "gained_by_changes_of_spin_state_eV": 0.02, "drift_of_the_total_energy_%_of_the_kick": 1.2}, {"kick_eV": 4.817, "outcome": "CH₃ leaves", "after_fs": 74, "steps_calculated": 68, "highest_rise_of_the_group's_centre_Å": 2.45, "kinetic_energy_along_the_normal_eV": 0.18, "binding_that_remains_eV": 0.1, "spare_eV": 0.03, "gained_by_changes_of_spin_state_eV": 0.02, "drift_of_the_total_energy_%_of_the_kick": 1.1}, {"kick_eV": 6.59, "outcome": "CH₃ leaves", "after_fs": 36, "steps_calculated": 28, "highest_rise_of_the_group's_centre_Å": 2.33, "kinetic_energy_along_the_normal_eV": 2.13, "binding_that_remains_eV": 0.1, "spare_eV": 1.98, "gained_by_changes_of_spin_state_eV": 0.25, "drift_of_the_total_energy_%_of_the_kick": 0.7}], "the_slowest_flight_that_left": {"about": "In r²SCAN, after the kick of 4.817 eV. The rise, the kinetic energy and the pull are along the normal, for the centre of mass of the kicked atoms with any ligands that hung on them, less any that have broken away. Their moment is that within the PAW spheres, which hold only part of it.", "columns": ["fs", "rise_Å", "kinetic_energy_eV", "the_cell's_potential_energy_eV", "pull_back_eV_per_Å", "moment_μB"], "rows": [[6.97, 0.52, 3.54, 1.24, 3.5, 0.0], [16.66, 1.07, 1.73, 2.82, 2.88, 0.0], [28.66, 1.52, 0.75, 3.77, 1.32, 0.32], [48.16, 2.01, 0.33, 4.2, 0.53, 0.41]], "hardest_pull_eV_per_Å": 3.5, "at_a_rise_of_Å": 0.52, "as_CH₃_comes_clear": {"angle_from_the_normal_deg": 35, "kinetic_energy_of_its_sideways_motion_eV": 0.08, "kinetic_energy_of_its_rotation_and_vibration_eV": 0.01, "kinetic_energy_of_the_slab_eV": 0.13, "largest_move_of_an_atom_of_the_slab_Å": 0.44}}, "tests_of_the_method": {"The frozen removal energy in r²SCAN on a shifted 2×2 mesh": {"eV": 4.49, "difference_eV": 0.0, "difference_%": 0.0}}, "structure": {"about": "In Å, with atoms counted from 0.", "cell": [[12.857, 0.0, 0.0], [-2.052, 12.692, 0.0], [0.0, 0.0, 23.3]], "symbols": ["O", "O", "O", "O", "Si", "Si", "Si", "Si", "O", "O", "O", "O", "Si", "Si", "Si", "Si", "O", "O", "O", "O", "O", "O", "O", "O", "Si", "Si", "Si", "Si", "O", "O", "O", "O", "Si", "Si", "Si", "Si", "O", "O", "O", "O", "O", "O", "O", "O", "O", "O", "O", "O", "O", "O", "O", "O", "Si", "Si", "Si", "Si", "O", "O", "O", "O", "Si", "Si", "Si", "Si", "O", "O", "O", "O", "O", "O", "O", "O", "Si", "Si", "Si", "Si", "O", "O", "O", "O", "Si", "Si", "Si", "Si", "O", "O", "O", "O", "H", "H", "H", "H", "H", "H", "H", "H", "C", "C", "C", "C", "H", "H", "H", "H", "H", "H", "H", "H", "H", "H", "H", "H", "C", "C", "C", "C", "H", "H", "H", "H", "H", "H", "H", "H", "H", "H", "H", "H"], "positions": [[7.535, 10.621, 3.332], [5.86, 1.102, 3.332], [11.262, 7.448, 3.332], [2.133, 4.275, 3.332], [8.264, 12.061, 3.355], [6.589, 2.542, 3.355], [-0.866, 8.888, 3.355], [2.862, 5.715, 3.355], [9.266, 0.518, 3.774], [5.539, 3.691, 3.774], [10.942, 10.037, 3.774], [1.812, 6.864, 3.774], [3.929, 9.813, 3.843], [2.254, 0.294, 3.843], [7.656, 6.64, 3.843], [11.383, 3.467, 3.843], [5.402, 9.162, 3.898], [1.675, 12.335, 3.898], [9.129, 5.989, 3.898], [0.0, 2.816, 3.898], [4.058, 11.358, 4.29], [2.383, 1.84, 4.29], [7.785, 8.186, 4.29], [11.512, 5.013, 4.29], [6.907, 9.536, 4.345], [5.232, 0.017, 4.345], [10.634, 6.363, 4.345], [1.505, 3.19, 4.345], [9.48, 12.096, 4.414], [7.806, 2.577, 4.414], [0.351, 8.923, 4.414], [4.078, 5.75, 4.414], [9.102, 1.72, 4.848], [5.375, 4.893, 4.848], [10.777, 11.239, 4.848], [1.648, 8.066, 4.848], [2.953, 9.018, 4.861], [-0.774, 12.191, 4.861], [6.68, 5.845, 4.861], [10.407, 2.672, 4.861], [6.938, 10.135, 5.85], [5.263, 0.617, 5.85], [10.665, 6.962, 5.85], [1.536, 3.789, 5.85], [8.897, 1.139, 6.337], [5.17, 4.312, 6.337], [10.572, 10.658, 6.337], [1.442, 7.486, 6.337], [5.665, 8.454, 7.405], [1.938, 11.626, 7.403], [9.393, 5.28, 7.404], [0.263, 2.108, 7.405], [6.42, 9.878, 7.359], [4.745, 0.359, 7.359], [10.147, 6.705, 7.359], [1.018, 3.533, 7.359], [5.396, 11.046, 7.797], [3.721, 1.526, 7.799], [9.123, 7.872, 7.798], [-0.006, 4.7, 7.796], [9.538, 1.275, 7.815], [5.811, 4.448, 7.815], [-1.643, 10.794, 7.815], [2.084, 7.622, 7.816], [11.002, 0.598, 7.849], [7.276, 3.771, 7.85], [-0.179, 10.118, 7.849], [3.548, 6.945, 7.85], [2.233, 9.17, 8.261], [-1.495, 12.342, 8.261], [5.959, 5.996, 8.261], [9.687, 2.823, 8.261], [5.034, 7.327, 8.385], [1.308, 10.501, 8.385], [8.762, 4.154, 8.385], [12.489, 0.981, 8.385], [7.638, 9.91, 8.427], [5.963, 0.391, 8.427], [11.364, 6.736, 8.427], [2.236, 3.564, 8.427], [5.222, 12.239, 8.886], [3.547, 2.721, 8.887], [8.949, 9.066, 8.887], [-0.18, 5.893, 8.886], [8.57, 0.522, 8.862], [4.843, 3.695, 8.862], [10.246, 10.041, 8.862], [1.115, 6.869, 8.862], [8.755, 12.333, 2.0], [7.08, 2.814, 2.0], [-0.375, 9.16, 2.0], [3.353, 5.987, 2.0], [3.405, 9.703, 2.474], [1.73, 0.184, 2.474], [7.132, 6.53, 2.474], [10.859, 3.357, 2.474], [4.951, 7.893, 10.137], [1.224, 11.069, 10.136], [8.679, 4.722, 10.136], [12.404, 1.546, 10.138], [4.778, 7.045, 10.807], [1.028, 10.225, 10.804], [8.483, 3.878, 10.805], [12.231, 0.699, 10.807], [5.863, 8.4, 10.458], [2.145, 11.556, 10.462], [9.6, 5.209, 10.463], [0.459, 2.054, 10.459], [4.119, 8.592, 10.26], [0.407, 11.786, 10.252], [7.862, 5.439, 10.253], [11.572, 2.245, 10.26], [5.052, 11.608, 10.608], [3.375, 2.093, 10.61], [8.778, 8.439, 10.61], [-0.349, 5.262, 10.608], [4.254, 10.87, 10.707], [2.566, 1.368, 10.713], [7.97, 7.712, 10.713], [11.71, 4.524, 10.707], [5.987, 11.13, 10.916], [4.304, 1.602, 10.915], [9.708, 7.948, 10.914], [0.587, 4.784, 10.914], [4.85, 12.425, 11.308], [3.187, 2.914, 11.309], [8.59, 9.259, 11.309], [-0.551, 6.078, 11.308]], "held_atoms": [0, 1, 2, 3, 4, 5, 6, 7, 8, 9, 10, 11, 12, 13, 14, 15, 16, 17, 18, 19, 20, 21, 22, 23, 24, 25, 26, 27, 28, 29, 30, 31, 88, 89, 90, 91, 92, 93, 94, 95], "kicked_atoms": [113, 117, 121, 125], "direction_of_the_kick": [0, 0, 1], "moves_of_over_0.2_Å_by_the_end_of_the_trial_at_4.817_eV": {"O 57": [-0.02, -0.16, 0.41], "O 79": [-0.07, -0.1, 0.21], "Si 81": [0.0, 0.01, 0.22], "H 107": [0.16, -0.28, 0.05], "H 111": [0.24, 0.11, 0.05], "C 113": [0.13, 0.56, 2.52], "H 117": [0.12, 0.58, 2.44], "H 121": [0.23, 0.71, 2.19], "H 125": [0.13, 0.8, 1.91]}}, "run_times": ["r²SCAN relaxation in VASP (128 atoms): 474 s on 32 vCPUs (AMD EPYC).", "single point in VASP (r²SCAN), 6 runs (124 to 128 atoms): 78 to 459 s each on 32 vCPUs (AMD EPYC).", "single points of a free atom or molecule in VASP, in several spin states (r²SCAN), 3 runs (4 atoms): 30 to 45 s each on 16 vCPUs (AMD EPYC, Intel Xeon).", "a leg of a r²SCAN trajectory in VASP, 4 runs (128 atoms): 2,040 to 4,030 s each on 32 vCPUs (AMD EPYC).", "single points in VASP (r²SCAN, r²SCAN+rVV10, PBEsol, RPBE), 2 runs (124 to 128 atoms): 178 to 304 s each on 32 vCPUs (AMD EPYC).", "single points of a free atom or molecule in VASP, in several spin states (r²SCAN, r²SCAN+rVV10, PBEsol, RPBE) (4 atoms): 86 s on 16 vCPUs (AMD EPYC).", "r²SCAN single point in VASP, with Bader's charges by critic2 (128 atoms): 81 s on 32 vCPUs (AMD EPYC).", "single points in VASP (r²SCAN, HSE06), 2 runs (124 to 128 atoms): 596 to 786 s each on 32 vCPUs (AMD EPYC).", "single points of a free atom or molecule in VASP, in several spin states (r²SCAN, HSE06) (4 atoms): 68 s on 16 vCPUs (AMD EPYC)."]}